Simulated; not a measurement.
{"material": "amorphous SiO₂/largely crystalline HfO₂ with an oxide layer of 75% Ga and 25% Tl", "family": "dipole layers between amorphous silica and largely crystalline hafnia", "design": {"dopant": "Tl", "codopant": "Ga", "share": 75}, "added_cations_1e14_per_cm2": {"Ga": 5.44, "Tl": 1.81}, "method": "Learned potentials made this structure. NEP89 quenched the two films, and PET-MAD relaxed them, and then, with every mass set to 25 u, melted the middle of the stack at 5000 K, held it at 3200 K for 4.5 ps, cooled it to 1400 K in 9 ps and then to 100 K, and relaxed it. r²SCAN at 500 eV (PAW, Γ point, dipole correction) then relaxed it for up to 12 steps, towards 0.12 eV/Å. Atoms tagged 0 stayed where the potentials put them, and those tagged 2 moved as one body. The undoped stacks' and crystalline oxides' values were calculated beforehand in the DFT code, with the same PAW files. A threshold shift is the vacuum step of a blank, which is the same stack with a layer of HfO₂, less this stack's.", "check_against_measurements": "This method missed its check: for six elements, differences between mean shifts were 0.32 V off, where 0.25 was allowed and predicting no change gives 0.44. That supports a large change's direction, and not its size. The other quantities are unchecked. No measured shift was compared for Ga. No measured shift was compared for Tl.", "limits": "There is no silicon channel, gate metal or fixed charge, and the layer was put at the interface by hand. The potentials have no explicit long-range electrostatics. PET-MAD's energies favour large dipoles more than r²SCAN's do, so it probably exaggerates differences between layers. The slab's free faces can set its gap. The melt's height is fixed by an assumed volume for each oxide, which the added thickness mostly repeats.", "note": "This is one small glass. Its step scatters from glass to glass by 0.6 to 1.2 V, depending on the layer, so only the mean of many is a prediction. A state's shares are as the DFT code divides it among the atoms, and another division would give other shares.", "zero_of_the_shifts": "The blank only adds HfO₂ to HfO₂, which should shift nothing, yet its vacuum step lies 0.26 ± 0.05 V from that of the stack with no layer, for an unknown cause. So the zero of these shifts is unsure by about that much, and those from the blank were mostly more negative than the measured ones.", "threshold_shift_of_all_cells_V": {"mean": -0.435, "standard_error": 0.077, "cells": 125, "mean_from_the_stack_with_no_layer": -0.174}, "r2SCAN": {"vacuum_step_hafnia_less_silica_eV": -0.475, "slab_gap_eV": 3.412, "highest_filled_state_shares": {"O": 0.96, "Si": 0.0, "Hf": 0.04, "Ga": 0.0, "Tl": 0.0}, "lowest_empty_state_shares": {"O": 0.52, "Si": 0.1, "Hf": 0.01, "Ga": 0.35, "Tl": 0.02}, "threshold_shift_V": -0.801, "largest_force_left_eV_per_angstrom": 0.081, "dopants": {"Ga": {"effective_coordination_number": 3.81, "oxygen_bond_angstrom": 1.845, "share_of_its_oxygens_on_Si": 0.55, "share_of_its_oxygens_on_Hf": 0.4}, "Tl": {"effective_coordination_number": 5.23, "oxygen_bond_angstrom": 2.859, "share_of_its_oxygens_on_Si": 0.54, "share_of_its_oxygens_on_Hf": 0.54}}, "Si_O_Si_bridges": 41, "oxygens_on_one_Si": 14, "O_O_bonds": 0}, "structure_from_the_learned_potentials": {"cell_angstrom": [10.5, 10.5, 29.0], "elements": "O O O O O O Si O Si Si Si O O O O O Si Si Si O O O O O O Si Si Si O O O Si O O O O Si O O O O Si O O O O Si Si O O Si Si O O Si O O O O O Si Si Si Si O O O Si O O O Si O O Hf O O Hf Hf Hf O O O Hf O O O O Hf O O O Hf O O Hf O O O O Hf O Hf O O Hf O O O O O O Hf Hf Hf O Hf Hf O O O Hf Hf O Hf O O O Hf O Hf O O O O O O O O Hf Hf O O Hf Ga Ga Tl O O O O O Ga Ga Ga Ga O O O Tl O O", "tags": "010001100100101110101101100111011110100001101111011100001100000110101010222211121121122122122121222111221222211122111111122211121211212121222211111111111111111111", "positions_angstrom": [[2.609, 7.785, 8.375], [7.781, 4.745, 10.309], [5.663, 5.964, 8.592], [4.306, 8.141, 6.426], [8.296, 1.01, 6.263], [6.593, 7.499, 16.056], [8.08, 1.584, 12.138], [8.242, 5.737, 7.586], [5.286, 4.387, 8.525], [1.434, 3.182, 14.562], [10.488, 8.053, 6.54], [6.395, 3.799, 7.516], [2.903, 1.128, 11.66], [2.153, 3.563, 5.806], [5.411, 3.682, 9.955], [1.449, 7.767, 10.543], [2.262, 2.623, 11.674], [8.825, 5.439, 6.1], [10.499, 7.971, 9.814], [3.838, 4.085, 7.863], [5.302, 0.835, 10.568], [3.355, 3.785, 11.777], [0.274, 1.742, 6.096], [7.486, 9.979, 9.642], [6.148, 9.647, 14.715], [6.728, 1.001, 6.593], [0.624, 3.317, 6.34], [5.6, 8.757, 15.966], [7.265, 7.231, 9.913], [9.926, 9.403, 10.253], [6.477, 1.127, 8.221], [5.989, 0.097, 9.327], [1.684, 2.768, 10.154], [6.609, 8.082, 12.551], [7.018, 2.794, 11.855], [6.797, 8.0, 7.61], [1.088, 4.061, 9.402], [1.538, 8.068, 6.022], [9.853, 0.628, 8.291], [2.889, 5.972, 6.351], [6.051, 10.086, 6.169], [2.593, 6.924, 9.762], [8.923, 1.29, 10.769], [4.785, 4.361, 5.446], [4.956, 1.831, 13.136], [3.237, 6.225, 13.578], [4.452, 0.841, 11.982], [9.019, 0.11, 9.656], [9.567, 6.902, 5.802], [10.281, 4.319, 10.294], [6.227, 9.568, 13.089], [9.199, 5.302, 10.895], [9.976, 4.324, 5.771], [4.895, 9.647, 8.491], [7.15, 6.618, 8.404], [6.222, 2.207, 5.609], [4.739, 9.812, 12.489], [2.036, 5.409, 9.492], [7.487, 4.775, 5.337], [0.604, 3.731, 7.895], [3.409, 4.463, 6.329], [5.507, 8.925, 7.172], [6.265, 3.812, 5.895], [6.514, 4.073, 11.065], [3.956, 6.775, 10.729], [0.049, 7.833, 8.192], [9.092, 5.269, 12.503], [2.859, 7.511, 6.791], [9.62, 6.798, 10.487], [9.984, 9.557, 6.191], [9.028, 2.185, 13.285], [9.77, 0.587, 6.684], [8.893, 3.591, 21.649], [1.9, 8.842, 21.656], [7.144, 10.256, 22.134], [3.644, 1.196, 23.663], [0.048, 4.941, 20.005], [0.622, 2.001, 17.637], [1.656, 5.35, 18.861], [5.395, 2.343, 23.237], [4.06, 8.207, 15.658], [5.486, 2.505, 15.996], [3.649, 8.887, 23.614], [5.715, 3.294, 17.744], [3.927, 7.88, 19.398], [1.897, 6.12, 21.846], [7.146, 6.447, 23.658], [8.89, 8.664, 18.179], [7.145, 5.006, 22.133], [1.896, 3.592, 21.652], [7.347, 0.196, 12.65], [5.399, 3.589, 21.65], [3.645, 10.255, 22.137], [10.331, 3.947, 17.631], [8.895, 8.84, 21.652], [2.669, 6.715, 15.339], [0.147, 6.446, 23.66], [5.394, 0.869, 21.848], [7.146, 1.197, 23.659], [0.822, 2.137, 15.648], [7.77, 7.142, 17.584], [0.991, 7.462, 18.799], [8.895, 2.344, 23.234], [3.647, 3.638, 23.608], [2.136, 9.269, 17.46], [1.898, 7.591, 23.238], [1.896, 0.87, 21.848], [0.145, 1.198, 23.661], [3.648, 6.445, 23.659], [9.73, 1.959, 19.208], [5.312, 5.251, 17.8], [3.428, 5.182, 19.962], [0.146, 10.257, 22.137], [3.646, 5.006, 22.132], [9.1, 0.02, 19.194], [5.804, 5.326, 11.928], [2.907, 2.142, 19.876], [0.216, 8.439, 17.183], [7.002, 4.95, 20.044], [0.236, 9.888, 20.06], [2.035, 3.334, 18.577], [5.396, 7.592, 23.234], [1.896, 2.343, 23.236], [0.145, 8.888, 23.612], [5.436, 9.35, 19.348], [3.742, 10.386, 20.056], [4.603, 2.326, 19.014], [8.896, 0.867, 21.846], [2.143, 9.137, 19.469], [5.394, 8.84, 21.649], [5.246, 6.075, 19.548], [7.161, 10.3, 19.913], [5.396, 6.118, 21.844], [7.498, 2.753, 18.242], [7.143, 8.889, 23.609], [8.327, 5.33, 17.886], [7.146, 3.64, 23.61], [5.533, 9.604, 17.347], [0.143, 3.639, 23.607], [0.146, 5.007, 22.134], [8.896, 7.592, 23.237], [8.897, 6.119, 21.846], [1.898, 0.879, 18.8], [8.793, 3.91, 19.319], [3.881, 5.403, 12.163], [5.976, 7.093, 11.141], [7.897, 1.535, 15.702], [3.212, 0.613, 15.081], [2.982, 3.517, 14.853], [0.426, 4.517, 14.652], [6.515, 7.614, 19.11], [9.627, 6.922, 16.324], [9.562, 4.992, 16.335], [4.198, 2.109, 14.786], [9.29, 3.94, 13.752], [2.707, 9.638, 15.773], [10.194, 0.069, 17.382], [8.318, 4.24, 15.245], [1.263, 2.729, 12.965], [9.236, 7.683, 13.463], [1.39, 8.275, 15.286], [2.083, 5.794, 16.94]]}, "structure_after_r2SCAN": {"cell_angstrom": [10.5, 10.5, 29.0], "elements": "O O O O O O Si O Si Si Si O O O O O Si Si Si O O O O O O Si Si Si O O O Si O O O O Si O O O O Si O O O O Si Si O O Si Si O O Si O O O O O Si Si Si Si O O O Si O O O Si O O Hf O O Hf Hf Hf O O O Hf O O O O Hf O O O Hf O O Hf O O O O Hf O Hf O O Hf O O O O O O Hf Hf Hf O Hf Hf O O O Hf Hf O Hf O O O Hf O Hf O O O O O O O O Hf Hf O O Hf Ga Ga Tl O O O O O Ga Ga Ga Ga O O O Tl O O", "tags": "010001100100101110101101100111011110100001101111011100001100000110101010222211121121122122122121222111221222211122111111122211121211212121222211111111111111111111", "positions_angstrom": [[2.609, 7.785, 8.375], [7.847, 4.719, 10.317], [5.663, 5.964, 8.592], [4.306, 8.141, 6.426], [8.296, 1.01, 6.263], [7.078, 7.394, 15.934], [8.126, 1.541, 12.118], [8.242, 5.737, 7.586], [5.286, 4.387, 8.525], [1.572, 2.943, 14.518], [10.488, 8.053, 6.54], [6.395, 3.799, 7.516], [2.987, 1.013, 11.568], [2.153, 3.563, 5.806], [5.468, 3.662, 9.936], [1.471, 7.74, 10.543], [2.332, 2.5, 11.6], [8.825, 5.439, 6.1], [10.517, 7.944, 9.823], [3.838, 4.085, 7.863], [5.391, 0.777, 10.575], [3.404, 3.681, 11.7], [0.274, 1.742, 6.096], [7.527, 9.94, 9.583], [6.364, 9.56, 14.687], [6.728, 1.001, 6.593], [0.624, 3.317, 6.34], [5.987, 8.573, 15.929], [7.293, 7.204, 9.91], [9.954, 9.381, 10.253], [6.477, 1.127, 8.221], [6.029, 0.064, 9.31], [1.725, 2.692, 10.093], [6.691, 8.004, 12.54], [7.073, 2.758, 11.846], [6.797, 8.0, 7.61], [1.117, 4.018, 9.406], [1.538, 8.068, 6.022], [9.853, 0.628, 8.291], [2.889, 5.972, 6.351], [6.051, 10.086, 6.169], [2.606, 6.898, 9.756], [8.951, 1.272, 10.738], [4.785, 4.361, 5.446], [5.018, 1.761, 13.09], [3.367, 6.072, 13.543], [4.522, 0.748, 11.968], [9.049, 0.08, 9.647], [9.567, 6.902, 5.802], [10.344, 4.268, 10.344], [6.337, 9.497, 13.063], [9.261, 5.264, 10.93], [9.976, 4.324, 5.771], [4.895, 9.647, 8.491], [7.15, 6.618, 8.404], [6.222, 2.207, 5.609], [4.832, 9.731, 12.494], [2.05, 5.379, 9.481], [7.487, 4.775, 5.337], [0.604, 3.731, 7.895], [3.409, 4.463, 6.329], [5.507, 8.925, 7.172], [6.265, 3.812, 5.895], [6.579, 4.032, 11.048], [3.979, 6.719, 10.703], [0.049, 7.833, 8.192], [9.166, 5.204, 12.538], [2.859, 7.511, 6.791], [9.655, 6.753, 10.481], [9.984, 9.557, 6.191], [9.086, 2.111, 13.268], [9.77, 0.587, 6.684], [9.355, 3.275, 21.614], [2.362, 8.526, 21.621], [7.606, 9.94, 22.1], [4.106, 0.88, 23.628], [0.5, 4.622, 19.968], [1.003, 1.706, 17.603], [2.102, 5.085, 18.87], [5.857, 2.027, 23.202], [4.467, 7.973, 15.638], [5.756, 2.317, 15.916], [4.111, 8.571, 23.58], [6.126, 3.078, 17.653], [4.369, 7.595, 19.386], [2.359, 5.804, 21.812], [7.608, 6.131, 23.624], [9.304, 8.351, 18.195], [7.607, 4.69, 22.098], [2.358, 3.276, 21.617], [7.417, 0.138, 12.59], [5.86, 3.273, 21.616], [4.107, 9.939, 22.103], [10.669, 3.611, 17.571], [9.357, 8.524, 21.618], [3.041, 6.512, 15.362], [0.609, 6.13, 23.626], [5.856, 0.552, 21.814], [7.608, 0.881, 23.624], [1.007, 1.857, 15.58], [8.164, 6.885, 17.529], [1.422, 7.173, 18.825], [9.356, 2.027, 23.199], [4.109, 3.322, 23.574], [2.566, 8.936, 17.447], [2.36, 7.275, 23.204], [2.358, 0.554, 21.813], [0.607, 0.882, 23.626], [4.109, 6.129, 23.624], [10.116, 1.643, 19.152], [5.808, 5.058, 17.738], [3.889, 4.89, 19.915], [0.608, 9.941, 22.102], [4.108, 4.69, 22.098], [9.533, -0.31, 19.199], [5.854, 5.272, 11.905], [3.339, 1.864, 19.807], [0.623, 8.138, 17.197], [7.434, 4.64, 20.012], [0.699, 9.604, 20.029], [2.403, 3.057, 18.548], [5.858, 7.276, 23.2], [2.358, 2.027, 23.202], [0.607, 8.572, 23.577], [5.872, 9.071, 19.336], [4.189, 10.115, 20.018], [5.017, 2.106, 18.927], [9.357, 0.551, 21.812], [2.589, 8.842, 19.451], [5.856, 8.524, 21.615], [5.703, 5.799, 19.528], [7.596, 10.007, 19.892], [5.858, 5.802, 21.809], [7.912, 2.533, 18.109], [7.605, 8.573, 23.574], [8.819, 5.139, 17.95], [7.608, 3.324, 23.576], [5.937, 9.371, 17.336], [0.605, 3.323, 23.573], [0.607, 4.691, 22.099], [9.358, 7.276, 23.203], [9.358, 5.803, 21.812], [2.338, 0.599, 18.737], [9.22, 3.621, 19.276], [3.931, 5.293, 12.079], [6.027, 7.039, 11.154], [8.263, 1.277, 15.711], [3.464, 0.412, 15.091], [3.114, 3.307, 14.821], [0.556, 4.266, 14.642], [6.942, 7.343, 19.071], [10.009, 6.678, 16.276], [9.917, 4.723, 16.324], [4.384, 1.952, 14.794], [9.363, 3.852, 13.767], [3.067, 9.395, 15.765], [10.615, -0.263, 17.366], [8.491, 4.149, 15.317], [1.368, 2.548, 12.915], [9.305, 7.556, 13.724], [1.749, 8.036, 15.28], [2.438, 5.535, 16.921]]}, "run_times": ["melt and quench of 2 cells with the learned potential PET-MAD, 64 runs (162 atoms): 3,101 to 7,456 s each on 4 vCPUs (AMD EPYC, Intel Xeon).", "r²SCAN relaxation, 126 runs (162 atoms): 112 to 1,014 s each on 16 vCPUs (AMD EPYC, Intel Xeon).", "HSE06 single point, 4 runs (162 atoms): 435 to 557 s each on 16 vCPUs (AMD EPYC)."]}